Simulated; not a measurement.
{"formula": "Ta2VIr", "space_group": "Fm-3m", "property": "relaxed structure and formation energy", "method": {"name": "r²SCAN", "program": "our DFT code", "known_error": "On alloys and other crystals with few anions or none in our tests, it missed measured formation enthalpies by 0.05 eV per atom and volumes by 1.5% on average. Its competing phases and elements may have used any of our builds. Put on one zero, their energies agreed within 0.13 meV per atom in nine of ten, but about one magnetic run in fifty ended in another state."}, "notes": ["A learned potential took the relaxation's first steps, and DFT finished it. No distortion of lower symmetry was looked for, except any that an order of spins or orbitals brings, so the crystal may be unstable against one.", "The values with spin–orbit coupling rest on a further run, with no atom moved. All the others leave it out. In our tests on six compounds, our DFT code and VASP differed by 0.01 eV per atom on average in the coupling's effect on the formation energy.", "The hull is built from a list of measured and predicted phases of these elements, in the same method. Most of those were relaxed by a learned potential and then loosely by DFT, which in a few left the potential's cell as it was.", "In our tests the cohesive energies of 22 transition metals missed by 0.4 eV per atom on average, and a compound carries its elements' errors in proportion.", "The states at the Fermi level are averaged over about 0.1 eV.", "The formation energy is relative to bcc Ta, bcc V and fcc Ir.", "Our list of phases has no other structure of this formula, so none was compared.", "The relaxed crystal is itself among the listed phases, one from the Materials Project."], "structure": {"cell": {"a": 6.307}, "sites": [["Ta", "8c", 0.25, 0.25, 0.25], ["V", "4a", 0, 0, 0], ["Ir", "4b", 0.5, 0.5, 0.5]], "relaxed_in": "r²SCAN", "before_relaxation": {"source": "a calculated one from the Materials Project", "space_group": "Fm-3m", "cell": {"a": 6.315}, "sites": [["Ta", "8c", 0.25, 0.25, 0.25], ["V", "4a", 0, 0, 0], ["Ir", "4b", 0.5, 0.5, 0.5]]}}, "values": {"formation_energy_eV_per_atom": -0.435, "energy_above_hull_meV_per_atom": 114, "cohesive_energy_eV_per_atom": 7.36, "band_gap_eV": 0.0, "states_at_fermi_level_per_eV_per_atom": 0.28, "unenhanced_sommerfeld_coefficient_mJ_per_K2_per_mol_of_atoms": 0.66, "density_g_per_cm3": 16.02, "volume_Å3_per_atom": 15.68, "magnetic_order": "none", "formation_energy_with_spin_orbit_eV_per_atom": -0.462, "band_gap_with_spin_orbit_eV": 0.0, "states_at_fermi_level_with_spin_orbit_per_eV_per_atom": 0.17, "dimensions_of_bonding": 3, "is_polar": false, "nearest_neighbours_Å": {"Ta–Ir": 2.73, "Ta–V": 2.73}, "neighbours": {"Ta": "4 Ir at 2.73 Å, 4 V at 2.73 Å and 6 Ta at 3.15 Å", "V": "8 Ta at 2.73 Å and 6 Ir at 3.15 Å", "Ir": "8 Ta at 2.73 Å and 6 V at 3.15 Å"}, "lowest_mixture_of_other_formulas": [{"formula": "Ta3Ir", "space_group": "Pm-3n", "share_of_atoms": 0.667, "formation_energy_eV_per_atom": -0.542, "structure_is_by_analogy": true}, {"formula": "V3Ir", "space_group": "Pm-3n", "share_of_atoms": 0.333, "formation_energy_eV_per_atom": -0.563, "structure_is_from": "the Materials Project"}], "energy_above_that_mixture_meV_per_atom": 114}, "notes_on_the_results": {"notes": ["No lower state came from starting with parallel or opposed spins.", "It has no gap, as the valence and conduction bands overlap, by at least 0.67 eV.", "With spin–orbit coupling it has no gap, as the valence and conduction bands overlap by at least 0.30 eV. Without it there is none, as they overlap by at least 0.67 eV. The two overlaps come from different k-points, so a change in them needn't all be the coupling's."]}, "run_times": {"relaxation_and_ground_state": ["The learned potential PET-OMat, first guess at the structure, which DFT may not use (4 atoms): 10 s on 4 vCPUs (AMD EPYC).", "Our DFT code, r²SCAN single point, 7 runs: from 5 s (4 atoms, 8×8×8 k-mesh, light settings) to 11 s (8 atoms, 256 k-points, spin-polarised, light settings) on 4 vCPUs, summing to 46 s.", "Our DFT code, r²SCAN relaxation, 2 runs (4 atoms, 4 steps): 18 s (9×9×9 k-mesh) and 18 s (15×15×15 k-mesh) on 4 vCPUs.", "Our DFT code, r²SCAN single point with band energies, 3 runs (4 atoms, 9×9×9 k-mesh): from 5 s (bands at 17 k-points) to 12 s (bands at 132 k-points) on 4 vCPUs (AMD EPYC), summing to 27 s.", "Our DFT code, r²SCAN single point with density of states (4 atoms, 13×13×13 k-mesh): 9 s on 4 vCPUs (AMD EPYC).", "Our DFT code, r²SCAN+SOC single point with density of states (4 atoms, 13×13×13 k-mesh): 21 s on 4 vCPUs (Intel Xeon 6975P-C).", "Our DFT code, r²SCAN+SOC single point with band energies (4 atoms, 13×13×13 k-mesh, bands at 11 k-points): 15 s on 4 vCPUs (AMD EPYC).", "Together these used 11 vCPU-minutes."]}}